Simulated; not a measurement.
{"material": "amorphous CaO on InAlAs₂", "family": "amorphous insulators on silicon, germanium and other cubic channels", "design": {"channel": "InAlAs2", "host": "Ca", "guest": null, "share": 0.3, "nitrogen": 0}, "what": "one periodic stack of amorphous CaO and InAlAs₂(001), with two interfaces", "formula": "Al24Ca77In24As40O89", "method": "A stack is periodic, with two abrupt interfaces on InAlAs₂(001), and has no native oxide, interlayer, hydrogen or fixed charge. Both of the channel's faces end in Al and In. The insulator has just enough extra anions to take the electrons of the faces' cut bonds. The channel is an unstrained, ordered cell of eight atoms, and not a random alloy. The insulator was melted and quenched between the faces by the learned potential PET-MAD, with every mass set to 25 u, under restraints that keep the channel whole, its back bonds free of anions, the anions apart and the film unpolarised. Then r²SCAN relaxed it for up to about eight steps at one k-point, with the channel's inner planes held, and lined up the two sides by the potentials at their atoms. The insulator's edges are medians over 6 cells of the glass alone, which PET-MAD quenched and r²SCAN relaxed. They are from PBE0 with 1/ε∞ of exact exchange, in one snapshot of PET-MAD's zero-point and 300 K vibrations. The channel's edges are HSE06's at r²SCAN's lattice, with the valence edge raised as spin–orbit coupling raises r²SCAN's. The code is our DFT code, but for the channel's lattice and spin–orbit shift and the glass's ε∞, which are VASP's.", "check_against_measurements": {"summary": "This method failed its check, against internal photoemission from one group on 12 channels and photoemission from seven groups on silicon. Between channels, a change in the insulator's conduction edge over the channel's valence edge was 0.68 eV off (root mean square), where 0.5 was allowed and predicting no change gives 0.70. A change of insulator was 0.69 eV off for electrons, against 0.64, and 0.87 for holes, against 0.92. Without silica, both were about twice as far off as predicting no change. Against internal photoemission, the conduction edges of insulators other than silica lay 0.5 eV too low on silicon, on average, and 0.5 eV too high on germanium. Barriers for holes were 0.7 eV too high on average, and Al₂O₃'s and HfO₂'s on silicon 0.9 to 2.3 eV too high. Nine of the alloy channels weren't compared, SiGe among them. The channel's gap, which the barrier for electrons subtracts, is unchecked, as are the density, the permittivity and the bonds.", "properties": {}}, "caveats": ["The potential feels no long-range field, and it sets where the ions near the interface end up, and so the interface's dipole. Melting eight pairs again in r²SCAN moved their mean barriers by up to 0.7 eV, and the standard errors leave that out.", "A stack has a gap if r²SCAN gives it over 0.3 eV at its one k-point. The others are averaged in, and the mean is unsound if they are the majority.", "By our own rule, a cell is partly crystallised if its cations' strongest Bragg peak is over half a perfect crystal's. Glassy ones have 0.15 to 0.4 of it, and some lie between.", "The hybrid's gaps of these glasses can miss those of real films by about 2 eV either way. Silica's is 9.9 eV against a measured 8.9 (Afanas'ev and Stesmans, 2000)."], "this_stack": {"electron_barrier_ev": 1.25, "hole_barrier_ev": 2.157, "r2scan_gap_at_one_k_point_ev": 1.917}, "mean_of_all_stacks": {"electron_barrier_ev": 1.301, "hole_barrier_ev": 2.106, "percent_with_a_gap": 100.0}, "partly_crystallised": false, "strongest_bragg_peak_of_the_cations": 0.342, "mean_atom_of_the_channel_faces": {"bonds_to_insulator_anions": 2.062, "bonds_to_insulator_cations": 0.125, "bonds_along_the_face": 0.0, "share_with_under_four_bonds": 0.062}, "largest_force_left_ev_angstrom": 0.042, "quench_ps": 13.8, "structure_from_learned_potential": {"lattice_angstrom": [[11.771, 0.0, 0.0], [0.0, 11.771, 0.0], [0.0, 0.0, 39.493]], "sites_fractional": [["Al", 0.0122, 0.9821, 0.3739], ["In", 0.2471, 0.2799, 0.3785], ["Al", 0.0219, 0.5322, 0.3786], ["In", 0.2372, 0.7183, 0.3651], ["Al", 0.5555, 0.0217, 0.3763], ["In", 0.7488, 0.2431, 0.3754], ["Al", 0.485, 0.4739, 0.3777], ["In", 0.7878, 0.7901, 0.3694], ["As", 0.1038, 0.3798, 0.3381], ["As", 0.3895, 0.1321, 0.3434], ["As", 0.1227, 0.8709, 0.3324], ["As", 0.4031, 0.6169, 0.3348], ["As", 0.6183, 0.3745, 0.3384], ["As", 0.9027, 0.131, 0.3388], ["As", 0.6231, 0.881, 0.3337], ["As", 0.8961, 0.6312, 0.3364], ["Al", 0.0027, 0.2522, 0.2987], ["In", 0.2607, 0.0099, 0.2994], ["Al", 0.002, 0.7504, 0.2964], ["In", 0.2497, 0.4978, 0.2993], ["Al", 0.4993, 0.2503, 0.3001], ["In", 0.7615, 0.0115, 0.299], ["Al", 0.5056, 0.753, 0.2978], ["In", 0.7532, 0.5038, 0.2997], ["As", 0.1142, 0.125, 0.2608], ["As", 0.3858, 0.375, 0.2608], ["As", 0.1142, 0.625, 0.2608], ["As", 0.3858, 0.875, 0.2608], ["As", 0.6142, 0.125, 0.2608], ["As", 0.8858, 0.375, 0.2608], ["As", 0.6142, 0.625, 0.2608], ["As", 0.8858, 0.875, 0.2608], ["Al", 0.0, 0.0, 0.2235], ["In", 0.25, 0.25, 0.2235], ["Al", 0.0, 0.5, 0.2235], ["In", 0.25, 0.75, 0.2235], ["Al", 0.5, 0.0, 0.2235], ["In", 0.75, 0.25, 0.2235], ["Al", 0.5, 0.5, 0.2235], ["In", 0.75, 0.75, 0.2235], ["As", 0.1142, 0.375, 0.1863], ["As", 0.3858, 0.125, 0.1863], ["As", 0.1142, 0.875, 0.1863], ["As", 0.3858, 0.625, 0.1863], ["As", 0.6142, 0.375, 0.1863], ["As", 0.8858, 0.125, 0.1863], ["As", 0.6142, 0.875, 0.1863], ["As", 0.8858, 0.625, 0.1863], ["Al", 0.0, 0.25, 0.149], ["In", 0.25, 0.0, 0.149], ["Al", 0.0, 0.75, 0.149], ["In", 0.25, 0.5, 0.149], ["Al", 0.5, 0.25, 0.149], ["In", 0.75, 0.0, 0.149], ["Al", 0.5, 0.75, 0.149], ["In", 0.75, 0.5, 0.149], ["As", 0.1142, 0.125, 0.1118], ["As", 0.3858, 0.375, 0.1118], ["As", 0.1142, 0.625, 0.1118], ["As", 0.3858, 0.875, 0.1118], ["As", 0.6142, 0.125, 0.1118], ["As", 0.8858, 0.375, 0.1118], ["As", 0.6142, 0.625, 0.1118], ["As", 0.8858, 0.875, 0.1118], ["Al", 0.999, 0.9981, 0.0745], ["In", 0.2521, 0.2472, 0.0725], ["Al", 0.003, 0.4998, 0.0731], ["In", 0.2521, 0.7486, 0.0744], ["Al", 0.4923, 0.0101, 0.0739], ["In", 0.7423, 0.2551, 0.0732], ["Al", 0.5009, 0.5009, 0.0733], ["In", 0.7508, 0.7512, 0.0723], ["As", 0.1148, 0.3728, 0.0332], ["As", 0.395, 0.1381, 0.0328], ["As", 0.1153, 0.8722, 0.0364], ["As", 0.3946, 0.6357, 0.0351], ["As", 0.5989, 0.3733, 0.0328], ["As", 0.8756, 0.1152, 0.038], ["As", 0.6044, 0.882, 0.0372], ["As", 0.9006, 0.6338, 0.034], ["Al", 0.9703, 0.2517, 0.0008], ["In", 0.2692, 0.9876, 0.0036], ["Al", 0.0418, 0.7368, 0.9929], ["In", 0.2465, 0.5216, 0.0003], ["Al", 0.5066, 0.2455, 0.9697], ["In", 0.7116, 0.0208, 0.9984], ["Al", 0.4826, 0.7885, 0.9945], ["In", 0.7715, 0.4807, 0.007], ["Ca", 0.747, 0.5223, 0.4151], ["O", 0.1748, 0.59, 0.4693], ["Ca", 0.163, 0.0054, 0.8593], ["Ca", 0.9508, 0.6662, 0.585], ["O", 0.5115, 0.5903, 0.5337], ["O", 0.9846, 0.7169, 0.6653], ["Ca", 0.7953, 0.3909, 0.4929], ["Ca", 0.1983, 0.8549, 0.7657], ["Ca", 0.2976, 0.9522, 0.403], ["Ca", 0.4555, 0.7753, 0.5256], ["Ca", 0.2159, 0.635, 0.839], ["Ca", 0.8301, 0.6881, 0.9447], ["Ca", 0.1993, 0.7956, 0.4623], ["Ca", 0.07, 0.7095, 0.7162], ["Ca", 0.2975, 0.553, 0.4278], ["O", 0.6296, 0.445, 0.6205], ["O", 0.5343, 0.551, 0.9078], ["Ca", 0.2306, 0.4538, 0.6042], ["Ca", 0.0313, 0.8917, 0.6433], ["Ca", 0.543, 0.534, 0.9644], ["O", 0.9503, 0.6015, 0.7532], ["O", 0.8978, 0.9076, 0.39], ["Ca", 0.8455, 0.0465, 0.6082], ["O", 0.3875, 0.2198, 0.9447], ["O", 0.3083, 0.7557, 0.4131], ["O", 0.8187, 0.238, 0.6148], ["O", 0.9838, 0.9938, 0.8956], ["O", 0.1201, 0.3569, 0.9128], ["Ca", 0.5704, 0.7565, 0.9106], ["Ca", 0.5279, 0.2914, 0.6082], ["O", 0.1945, 0.0257, 0.9571], ["Ca", 0.9174, 0.9463, 0.4457], ["Ca", 0.9149, 0.5467, 0.8517], ["Ca", 0.526, 0.186, 0.514], ["O", 0.1657, 0.733, 0.8894], ["Ca", 0.9491, 0.4172, 0.9375], ["O", 0.5041, 0.9909, 0.5235], ["O", 0.0149, 0.1993, 0.962], ["Ca", 0.4122, 0.4209, 0.5348], ["O", 0.0433, 0.0733, 0.6275], ["O", 0.1076, 0.0317, 0.5118], ["Ca", 0.7211, 0.7282, 0.8475], ["O", 0.5807, 0.3457, 0.9456], ["Ca", 0.7993, 0.7421, 0.655], ["O", 0.8028, 0.0387, 0.9541], ["Ca", 0.7283, 0.1415, 0.4514], ["Ca", 0.452, 0.9216, 0.8553], ["Ca", 0.5173, 0.7466, 0.4093], ["Ca", 0.6576, 0.5224, 0.567], ["Ca", 0.1143, 0.3493, 0.7012], ["O", 0.2592, 0.7988, 0.524], ["O", 0.9804, 0.8074, 0.9593], ["Ca", 0.6222, 0.9978, 0.649], ["Ca", 0.3103, 0.6152, 0.7326], ["Ca", 0.157, 0.569, 0.92], ["Ca", 0.7614, 0.9723, 0.9036], ["O", 0.0639, 0.8374, 0.5891], ["O", 0.3288, 0.4848, 0.8638], ["Ca", 0.0187, 0.8528, 0.5256], ["O", 0.5409, 0.1603, 0.4602], ["Ca", 0.1951, 0.3896, 0.4834], ["Ca", 0.1775, 0.3653, 0.8577], ["Ca", 0.2321, 0.24, 0.5513], ["O", 0.6627, 0.9774, 0.5935], ["O", 0.8308, 0.9374, 0.6595], ["O", 0.5874, 0.8037, 0.6572], ["O", 0.8638, 0.3432, 0.9877], ["O", 0.7161, 0.7212, 0.4118], ["O", 0.6617, 0.1031, 0.3931], ["Ca", 0.8238, 0.431, 0.6285], ["Ca", 0.2939, 0.0029, 0.5163], ["Ca", 0.2894, 0.1734, 0.6267], ["Ca", 0.9777, 0.7853, 0.8874], ["O", 0.2198, 0.9904, 0.8053], ["Ca", 0.0838, 0.5549, 0.6546], ["O", 0.5714, 0.9578, 0.8976], ["Ca", 0.3603, 0.7446, 0.6655], ["O", 0.7604, 0.6646, 0.603], ["Ca", 0.5785, 0.5718, 0.6573], ["Ca", 0.4642, 0.0084, 0.5819], ["Ca", 0.5083, 0.5635, 0.8528], ["O", 0.1553, 0.5321, 0.7113], ["O", 0.1092, 0.0117, 0.4054], ["Ca", 0.0829, 0.0367, 0.5734], ["O", 0.0845, 0.499, 0.8313], ["O", 0.0108, 0.6437, 0.5321], ["O", 0.592, 0.1257, 0.9723], ["O", 0.8942, 0.0032, 0.5511], ["Ca", 0.7006, 0.4529, 0.9035], ["O", 0.0151, 0.8702, 0.7456], ["O", 0.7122, 0.5427, 0.8526], ["O", 0.1957, 0.2747, 0.4308], ["Ca", 0.617, 0.7383, 0.7139], ["O", 0.252, 0.6426, 0.6258], ["Ca", 0.5416, 0.5649, 0.4755], ["O", 0.487, 0.9384, 0.4055], ["O", 0.3182, 0.9624, 0.8916], ["Ca", 0.8981, 0.7596, 0.7777], ["O", 0.2133, 0.4418, 0.542], ["Ca", 0.4039, 0.4045, 0.9127], ["O", 0.4391, 0.82, 0.5837], ["O", 0.906, 0.7331, 0.8355], ["Ca", 0.7514, 0.2327, 0.9514], ["O", 0.351, 0.3164, 0.5908], ["O", 0.1526, 0.5871, 0.3882], ["O", 0.7476, 0.1878, 0.5106], ["O", 0.0428, 0.2383, 0.5626], ["Ca", 0.5088, 0.9681, 0.4624], ["Ca", 0.2007, 0.2311, 0.9526], ["O", 0.7408, 0.9471, 0.473], ["O", 0.3227, 0.4877, 0.9548], ["O", 0.7262, 0.6052, 0.6887], ["O", 0.7419, 0.5582, 0.4709], ["O", 0.8122, 0.4321, 0.5485], ["O", 0.3752, 0.3928, 0.3945], ["O", 0.9445, 0.5013, 0.4142], ["O", 0.0029, 0.7988, 0.4704], ["Ca", 0.0138, 0.2643, 0.6222], ["O", 0.5243, 0.7498, 0.8526], ["Ca", 0.725, 0.7576, 0.4659], ["O", 0.2979, 0.9724, 0.4588], ["Ca", 0.8595, 0.5094, 0.7138], ["Ca", 0.194, 0.6194, 0.5234], ["O", 0.3861, 0.4512, 0.4742], ["O", 0.3821, 0.875, 0.9739], ["Ca", 0.8667, 0.9356, 0.7169], ["Ca", 0.005, 0.4295, 0.5478], ["Ca", 0.9909, 0.1957, 0.8935], ["O", 0.2243, 0.6669, 0.7824], ["O", 0.9547, 0.586, 0.9089], ["O", 0.8377, 0.306, 0.906], ["O", 0.532, 0.7597, 0.4693], ["Ca", 0.6165, 0.7932, 0.5997], ["O", 0.9476, 0.1346, 0.4561], ["Ca", 0.9829, 0.5996, 0.4707], ["Ca", 0.72, 0.9982, 0.5283], ["O", 0.7485, 0.5245, 0.956], ["O", 0.0134, 0.492, 0.6039], ["O", 0.5702, 0.7223, 0.9663], ["O", 0.2531, 0.7843, 0.7112], ["O", 0.7783, 0.3163, 0.4236], ["Ca", 0.1373, 0.1609, 0.7922], ["O", 0.7644, 0.7852, 0.901], ["O", 0.477, 0.1148, 0.6323], ["Ca", 0.9952, 0.0024, 0.9552], ["O", 0.2767, 0.0627, 0.5755], ["Ca", 0.4018, 0.2793, 0.4481], ["O", 0.111, 0.1875, 0.848], ["Ca", 0.252, 0.7869, 0.5854], ["Ca", 0.9737, 0.3111, 0.4327], ["Ca", 0.9529, 0.1513, 0.5141], ["O", 0.1822, 0.3242, 0.6467], ["Ca", 0.4402, 0.0317, 0.9329], ["O", 0.3299, 0.2312, 0.5035], ["Ca", 0.7527, 0.265, 0.5627], ["O", 0.5719, 0.323, 0.5531], ["O", 0.1194, 0.3071, 0.7579], ["Ca", 0.2343, 0.8536, 0.9295], ["O", 0.9476, 0.4131, 0.6743], ["O", 0.4611, 0.6306, 0.6988], ["Ca", 0.097, 0.4986, 0.7728], ["O", 0.135, 0.6377, 0.9761], ["O", 0.751, 0.8288, 0.7438], ["O", 0.5364, 0.5494, 0.412], ["Ca", 0.1442, 0.0995, 0.4559], ["O", 0.9905, 0.3868, 0.487]]}, "structure_after_r2scan": {"lattice_angstrom": [[11.771, 0.0, 0.0], [0.0, 11.771, 0.0], [0.0, 0.0, 39.493]], "sites_fractional": [["Al", 0.0063, 0.9731, 0.3751], ["In", 0.2413, 0.2747, 0.3779], ["Al", 0.0154, 0.5241, 0.3777], ["In", 0.2321, 0.7099, 0.3658], ["Al", 0.5461, 0.0145, 0.3762], ["In", 0.7419, 0.2351, 0.3758], ["Al", 0.4783, 0.468, 0.3777], ["In", 0.7795, 0.7844, 0.3697], ["As", 0.1014, 0.3757, 0.3371], ["As", 0.3859, 0.1297, 0.3432], ["As", 0.1205, 0.8666, 0.3333], ["As", 0.4004, 0.6143, 0.3349], ["As", 0.6156, 0.3708, 0.3387], ["As", 0.9006, 0.1275, 0.3398], ["As", 0.6189, 0.8784, 0.3334], ["As", 0.8928, 0.63, 0.3362], ["Al", 0.9995, 0.2484, 0.2986], ["In", 0.2581, 0.0064, 0.3], ["Al", 0.0002, 0.7487, 0.2967], ["In", 0.2478, 0.4956, 0.2994], ["Al", 0.4974, 0.2484, 0.3003], ["In", 0.7594, 0.0086, 0.2996], ["Al", 0.5032, 0.7507, 0.2979], ["In", 0.751, 0.5016, 0.3001], ["As", 0.1142, 0.125, 0.2608], ["As", 0.3858, 0.375, 0.2608], ["As", 0.1142, 0.625, 0.2608], ["As", 0.3858, 0.875, 0.2608], ["As", 0.6142, 0.125, 0.2608], ["As", 0.8858, 0.375, 0.2608], ["As", 0.6142, 0.625, 0.2608], ["As", 0.8858, 0.875, 0.2608], ["Al", 0.0, 0.0, 0.2235], ["In", 0.25, 0.25, 0.2235], ["Al", 0.0, 0.5, 0.2235], ["In", 0.25, 0.75, 0.2235], ["Al", 0.5, 0.0, 0.2235], ["In", 0.75, 0.25, 0.2235], ["Al", 0.5, 0.5, 0.2235], ["In", 0.75, 0.75, 0.2235], ["As", 0.1142, 0.375, 0.1863], ["As", 0.3858, 0.125, 0.1863], ["As", 0.1142, 0.875, 0.1863], ["As", 0.3858, 0.625, 0.1863], ["As", 0.6142, 0.375, 0.1863], ["As", 0.8858, 0.125, 0.1863], ["As", 0.6142, 0.875, 0.1863], ["As", 0.8858, 0.625, 0.1863], ["Al", 0.0, 0.25, 0.149], ["In", 0.25, 0.0, 0.149], ["Al", 0.0, 0.75, 0.149], ["In", 0.25, 0.5, 0.149], ["Al", 0.5, 0.25, 0.149], ["In", 0.75, 0.0, 0.149], ["Al", 0.5, 0.75, 0.149], ["In", 0.75, 0.5, 0.149], ["As", 0.1142, 0.125, 0.1118], ["As", 0.3858, 0.375, 0.1118], ["As", 0.1142, 0.625, 0.1118], ["As", 0.3858, 0.875, 0.1118], ["As", 0.6142, 0.125, 0.1118], ["As", 0.8858, 0.375, 0.1118], ["As", 0.6142, 0.625, 0.1118], ["As", 0.8858, 0.875, 0.1118], ["Al", 0.9973, 0.9986, 0.0741], ["In", 0.2501, 0.2487, 0.0724], ["Al", 0.0018, 0.4988, 0.0733], ["In", 0.2481, 0.7522, 0.0747], ["Al", 0.4909, 0.0108, 0.074], ["In", 0.7401, 0.2573, 0.0739], ["Al", 0.4987, 0.502, 0.0733], ["In", 0.7503, 0.7511, 0.0736], ["As", 0.1099, 0.372, 0.0328], ["As", 0.391, 0.1376, 0.0325], ["As", 0.1073, 0.8682, 0.0356], ["As", 0.3901, 0.6379, 0.0357], ["As", 0.5926, 0.3696, 0.0335], ["As", 0.8704, 0.1165, 0.0386], ["As", 0.6029, 0.8801, 0.0381], ["As", 0.8949, 0.6309, 0.0352], ["Al", 0.9614, 0.2514, 0.0006], ["In", 0.2635, 0.9838, 0.0038], ["Al", 0.0268, 0.7293, 0.9924], ["In", 0.2373, 0.5272, 0.0008], ["Al", 0.4982, 0.2453, 0.9711], ["In", 0.7027, 0.0259, 0.9999], ["Al", 0.4784, 0.7892, 0.9959], ["In", 0.7638, 0.4786, 0.0075], ["Ca", 0.7392, 0.5118, 0.4146], ["O", 0.1634, 0.5778, 0.4696], ["Ca", 0.1402, 0.9912, 0.8613], ["Ca", 0.9423, 0.6506, 0.5877], ["O", 0.5059, 0.5791, 0.5342], ["O", 0.9676, 0.6966, 0.6632], ["Ca", 0.7853, 0.375, 0.4918], ["Ca", 0.1707, 0.8476, 0.7652], ["Ca", 0.2882, 0.9398, 0.4046], ["Ca", 0.4445, 0.7625, 0.5253], ["Ca", 0.1815, 0.6332, 0.8385], ["Ca", 0.7714, 0.7205, 0.9589], ["Ca", 0.1832, 0.7827, 0.463], ["Ca", 0.0453, 0.692, 0.7162], ["Ca", 0.2876, 0.5428, 0.4284], ["O", 0.6136, 0.4328, 0.6207], ["O", 0.5183, 0.5549, 0.9102], ["Ca", 0.2155, 0.4387, 0.6045], ["Ca", 0.0148, 0.8754, 0.644], ["Ca", 0.528, 0.5346, 0.9665], ["O", 0.9249, 0.5851, 0.7532], ["O", 0.8898, 0.9008, 0.3905], ["Ca", 0.8275, 0.0317, 0.6092], ["O", 0.3787, 0.2203, 0.9458], ["O", 0.2993, 0.7454, 0.4143], ["O", 0.802, 0.225, 0.6149], ["O", 0.966, 0.9902, 0.8982], ["O", 0.117, 0.3525, 0.9158], ["Ca", 0.5488, 0.7602, 0.912], ["Ca", 0.5166, 0.2764, 0.6086], ["O", 0.1857, 0.0214, 0.9577], ["Ca", 0.9129, 0.9374, 0.4465], ["Ca", 0.8966, 0.5312, 0.8505], ["Ca", 0.5092, 0.1724, 0.5134], ["O", 0.1512, 0.7373, 0.8897], ["Ca", 0.9414, 0.426, 0.9377], ["O", 0.4905, 0.9787, 0.5234], ["O", 0.0033, 0.1922, 0.9624], ["Ca", 0.4026, 0.4129, 0.5359], ["O", 0.0214, 0.0566, 0.6278], ["O", 0.0914, 0.01, 0.5115], ["Ca", 0.7059, 0.7203, 0.8513], ["O", 0.5714, 0.3483, 0.9474], ["Ca", 0.7809, 0.7237, 0.6553], ["O", 0.7904, 0.0325, 0.9548], ["Ca", 0.7162, 0.1288, 0.4512], ["Ca", 0.4397, 0.921, 0.8559], ["Ca", 0.5103, 0.7368, 0.4103], ["Ca", 0.6506, 0.5092, 0.5674], ["Ca", 0.0958, 0.3319, 0.7023], ["O", 0.2479, 0.783, 0.5239], ["O", 0.9525, 0.8, 0.9612], ["Ca", 0.6035, 0.976, 0.6496], ["Ca", 0.2878, 0.6058, 0.7337], ["Ca", 0.1595, 0.5638, 0.9177], ["Ca", 0.7529, 0.9664, 0.9043], ["O", 0.0518, 0.8244, 0.5895], ["O", 0.3014, 0.4917, 0.8687], ["Ca", 0.9997, 0.836, 0.5267], ["O", 0.5278, 0.1481, 0.4598], ["Ca", 0.1854, 0.3777, 0.484], ["Ca", 0.1595, 0.3602, 0.8599], ["Ca", 0.2203, 0.2276, 0.5517], ["O", 0.6457, 0.9593, 0.5944], ["O", 0.8093, 0.9204, 0.6604], ["O", 0.5703, 0.7806, 0.6567], ["O", 0.8564, 0.3441, 0.9872], ["O", 0.7081, 0.7107, 0.4112], ["O", 0.6532, 0.096, 0.3926], ["Ca", 0.8067, 0.4152, 0.6299], ["Ca", 0.2786, 0.9854, 0.5173], ["Ca", 0.2778, 0.1612, 0.6274], ["Ca", 0.9565, 0.7604, 0.8936], ["O", 0.1844, 0.981, 0.8056], ["Ca", 0.0675, 0.5333, 0.6556], ["O", 0.56, 0.9584, 0.8977], ["Ca", 0.3387, 0.727, 0.6661], ["O", 0.7494, 0.6502, 0.602], ["Ca", 0.5554, 0.5552, 0.6583], ["Ca", 0.451, 0.9951, 0.5819], ["Ca", 0.4849, 0.5645, 0.8559], ["O", 0.1366, 0.5156, 0.7125], ["O", 0.0999, 0.9965, 0.4081], ["Ca", 0.068, 0.0226, 0.5741], ["O", 0.0659, 0.4848, 0.8297], ["O", 0.9984, 0.6275, 0.5341], ["O", 0.584, 0.1258, 0.9726], ["O", 0.8784, 0.9893, 0.5518], ["Ca", 0.6896, 0.4606, 0.9063], ["O", 0.9891, 0.8519, 0.7448], ["O", 0.6886, 0.5356, 0.8538], ["O", 0.1877, 0.2659, 0.4297], ["Ca", 0.5986, 0.7211, 0.7143], ["O", 0.237, 0.6255, 0.6255], ["Ca", 0.5364, 0.5537, 0.4758], ["O", 0.4781, 0.9294, 0.4051], ["O", 0.3071, 0.9597, 0.892], ["Ca", 0.8732, 0.7435, 0.7783], ["O", 0.2026, 0.4283, 0.5423], ["Ca", 0.3907, 0.4008, 0.9152], ["O", 0.4237, 0.8079, 0.5828], ["O", 0.8867, 0.7198, 0.8367], ["Ca", 0.7433, 0.2323, 0.9516], ["O", 0.3391, 0.3029, 0.5919], ["O", 0.1457, 0.5791, 0.388], ["O", 0.7352, 0.1732, 0.5102], ["O", 0.0309, 0.2229, 0.5626], ["Ca", 0.4965, 0.9552, 0.4628], ["Ca", 0.1905, 0.2246, 0.9545], ["O", 0.7326, 0.9374, 0.4727], ["O", 0.3232, 0.4933, 0.957], ["O", 0.706, 0.5857, 0.6889], ["O", 0.7376, 0.547, 0.4705], ["O", 0.7992, 0.4145, 0.5473], ["O", 0.3681, 0.387, 0.3943], ["O", 0.9364, 0.4887, 0.4126], ["O", 0.9835, 0.7814, 0.4713], ["Ca", 0.9977, 0.2494, 0.6223], ["O", 0.5102, 0.749, 0.8544], ["Ca", 0.7226, 0.7476, 0.4654], ["O", 0.2882, 0.9579, 0.46], ["Ca", 0.8355, 0.4881, 0.715], ["Ca", 0.1796, 0.6057, 0.5239], ["O", 0.3792, 0.4389, 0.4752], ["O", 0.3795, 0.8728, 0.9736], ["Ca", 0.8438, 0.9248, 0.7175], ["Ca", 0.9909, 0.4157, 0.5481], ["Ca", 0.9798, 0.1925, 0.8974], ["O", 0.1963, 0.6599, 0.7818], ["O", 0.9623, 0.5692, 0.9029], ["O", 0.8279, 0.3105, 0.9071], ["O", 0.5268, 0.7483, 0.4697], ["Ca", 0.5997, 0.7741, 0.5991], ["O", 0.9405, 0.1259, 0.4565], ["Ca", 0.969, 0.583, 0.4712], ["Ca", 0.706, 0.9851, 0.5278], ["O", 0.7415, 0.5356, 0.9578], ["O", 0.9983, 0.4707, 0.6048], ["O", 0.5719, 0.7255, 0.9683], ["O", 0.2268, 0.7706, 0.7101], ["O", 0.7689, 0.3058, 0.4244], ["Ca", 0.109, 0.153, 0.7952], ["O", 0.7445, 0.7777, 0.9054], ["O", 0.4631, 0.0992, 0.6329], ["Ca", 0.9821, 0.9957, 0.9568], ["O", 0.2623, 0.0506, 0.5759], ["Ca", 0.3909, 0.2695, 0.4477], ["O", 0.0964, 0.1803, 0.8511], ["Ca", 0.2386, 0.7718, 0.5854], ["Ca", 0.9656, 0.3002, 0.4327], ["Ca", 0.9399, 0.1343, 0.5145], ["O", 0.1653, 0.3094, 0.6476], ["Ca", 0.4293, 0.0321, 0.9334], ["O", 0.3086, 0.2141, 0.5019], ["Ca", 0.7386, 0.2495, 0.5622], ["O", 0.5568, 0.306, 0.5531], ["O", 0.0903, 0.2923, 0.7583], ["Ca", 0.2249, 0.8504, 0.9302], ["O", 0.9287, 0.3951, 0.6757], ["O", 0.4408, 0.617, 0.7006], ["Ca", 0.0741, 0.4838, 0.7725], ["O", 0.1278, 0.6401, 0.9745], ["O", 0.7279, 0.8166, 0.7438], ["O", 0.5296, 0.5402, 0.4127], ["Ca", 0.1391, 0.0916, 0.4574], ["O", 0.9811, 0.3771, 0.4868]]}, "definitions": "The barrier for holes is the channel's valence edge less the insulator's, and that for electrons is the insulator's conduction edge less the channel's. By our own rule, the glass's valence edge passes over one filled level for every 20 anions, which in oxides usually puts it 0.2 to 0.7 eV under the highest, and with nitrogen can put it further. Its conduction edge passes over up to as many empty levels that are spread over fewer than ten atoms.", "run_times": ["r²SCAN and HSE06 on the channel's crystal in our DFT code (8 atoms): 322 s on 16 vCPUs (Intel Xeon).", "melt, quench and vibrations of the glass with PET-MAD, 6 runs (112 atoms): 1,870 to 2,284 s each on 4 vCPUs (AMD EPYC).", "r²SCAN relaxation of the glass in our DFT code, 6 runs (112 atoms): 133 to 741 s each on 16 vCPUs (AMD EPYC).", "levels of the glass in our DFT code, once with HSE06 and twice with dielectric-dependent PBE0, 6 runs (112 atoms): 326 to 710 s each on 16 vCPUs (AMD EPYC, Intel Xeon).", "melt and quench of the insulator on the channel with PET-MAD, 10 runs (254 atoms): 543 to 1,262 s each on 16 vCPUs (AMD EPYC, Intel Xeon).", "r²SCAN relaxation of the stack in our DFT code, 10 runs (254 atoms): 312 to 1,123 s each on 16 vCPUs (AMD EPYC, Intel Xeon)."]}